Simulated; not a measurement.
{"formula": "Sc4TiIn3", "space_group": "I4/mmm", "property": "magnetic ground state among collinear orders", "method": {"name": "r²SCAN", "program": "dft", "known_error": "On metals with no moment on V to Ni or in an f shell in our tests, it told rightly whether a magnet has a net moment or is an antiferromagnet in 4 of 7, gave moments to 7 of 18 that have no magnetic order, and made weak magnets' moments several times too large. Its competing phases and elements may have used any of our builds. Put on one zero, their energies agreed within 0.13 meV per atom in nine of ten, but about one magnetic run in fifty ended in another state."}, "notes": ["The moments are spins alone, and a site's is that within a sphere whose radius is about 0.4 of its atom's shortest bond.", "A label such as In1 counts that element's sites, in the structure's order.", "r²SCAN can give a metal moments that are too large, or that the real one lacks, and can choose the wrong order."], "caution": "Some of these results are doubtful; see the notes after them.", "structure": {"cell": {"a": 4.95, "c": 14.412}, "sites": [["Sc", "8g", 0, 0.5, 0.1247], ["Ti", "2a", 0, 0, 0], ["In", "2b", 0, 0, 0.5], ["In", "4e", 0, 0, 0.2438]], "relaxed_in": "r²SCAN", "starting_structure": "a calculated one from the Alexandria database"}, "values": {"magnetic_order": "antiferromagnetic", "kind_of_order_is_decided_in_this_method": false, "net_moment_μB_per_formula_unit": 0.0, "site_moments_μB": {"Sc": [0.31, -0.31], "Ti": [1.89, -1.89], "In1": [0.1, -0.1]}, "list_of_orders": [{"order": "the ground state's order (spins opposed in none of the Ti–Ti pairs at 4.95 Å and all at 8.01 Å)", "energy_meV_per_magnetic_atom": -4.2}, {"order": "parallel spins", "energy_meV_per_magnetic_atom": 0}, {"order": "spins opposed in none of the Ti–Ti pairs at 4.95 Å and half at 8.01 Å", "energy_meV_per_magnetic_atom": 1.7}, {"order": "spins opposed in 1/4 of the Ti–Ti pairs at 4.95 Å and 3/4 at 8.01 Å", "energy_meV_per_magnetic_atom": 38}, {"order": "spins opposed in all of the Ti–Ti pairs at 4.95 Å and half at 8.01 Å", "energy_meV_per_magnetic_atom": 89}]}, "ground_state": {"method": "r²SCAN", "program": "dft", "energy_above_hull_meV_per_atom": 6}, "notes_on_the_results": {"notes": ["By their coarse meshes of k-points, the list's energies can be several meV off.", "The magnetic order is undecided, since the lowest states are too close to rank with confidence. One of them has a net moment of 4.2 μB per formula unit, and the values are for another. Spins are parallel out to 7.00 Å, and opposed in all of the Ti–Ti pairs at 8.01 Å and in none at 9.90 Å. The spins form alternating (001) layers, 7.2 Å apart.", "This is the lowest state found from seven collinear starts. The list's distances and energies, per Ti, are from rougher runs with fewer k-points, on the structure relaxed from parallel spins. With the full k-points, and relaxed only where that promised a gain, this state lies 1.6 meV per Ti below parallel spins. Relaxing this order promised next to no gain, so its structure is the one to which the parallel start relaxed. The list leaves out further states, from +99 up."]}}